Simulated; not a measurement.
{"formula": "HfZr3O8", "space_group": "P-1", "property": "lattice thermal conductivity", "of": {"temperature_K": 300}, "method": {"name": "the phonons' Boltzmann equation with three-phonon, four-phonon and isotope scattering, and wave-like tunnelling between branches, on forces from r²SCAN", "program": "The DFT code, phono3py 4.13 and FourPhonon 1.3, with our own scripts for the force constants", "known_error": "In our test of r²SCAN near 300 K on 44 crystals that are bonded in three dimensions, it lay typically 13% above single crystals' measured values and 50% above polycrystals', and one in ten was off by a factor of 2."}, "notes": ["The conductivity is the ordered model's. Scattering by disorder is left out, so the disordered alloy's may be several times lower, above all where it mixes unlike masses.", "The conductivity is a mean over directions, for the perfect lattice as it is at 0 K, whether or not that survives to this temperature.", "The force constants were fitted to the forces in 142 randomly displaced supercells, with Born charges found by perturbation theory with r²SCAN.", "The strongest bonds set the cubic forces' share, which says little of a loosely held atom.", "The carriers' medians are weighted by the heat that each mode carries, and that of the free path needn't be the product of the other two. These medians follow whichever modes still carry the heat, so more scattering can raise them.", "Branches are counted from the lowest at each wavevector.", "The phonons' mesh has 315 wavevectors, and a listed mode's share of the heat is that of all its equivalent wavevectors together. The modes nearest Γ also stand for the longer waves that the mesh misses, so their shares, and those of the lowest frequencies, depend on the mesh.", "Tunnelling between branches is in the conductivity, and is left out of the shares of the heat and of the medians. Tunnelling isn't calculated again for any figure in grains, with one isotope or without four-phonon scattering.", "The grains' walls are taken to scatter every phonon.", "Wavevectors q are in the reciprocal axes of the conventional cell.", "The values leave out spin–orbit coupling.", "The remaining notes are on the crystal's structure and ground state.", "The gap in r²SCAN is typically 20 to 30% too narrow, by our tests."], "values": {"conductivity_W_per_m_K": 8.5, "conductivity_by_axis_W_per_m_K": {"a": 8.5, "b": 7.7, "c": 9.1}, "principal_conductivities_W_per_m_K": [7.4, 8.9, 9.1], "isotopically_pure_conductivity_W_per_m_K": 8.5, "conductivity_in_100_nm_grains_W_per_m_K": 5.8, "lattice_thermal_diffusivity_mm2_per_s": 3.2, "isochoric_heat_capacity_MJ_per_m3_K": 2.67, "heat_carriers": {"median_free_path_nm": 39, "median_speed_km_per_s": 3.4, "median_lifetime_ps": 10, "percent_of_heat_capacity_that_carries_half_the_heat": 1.0}, "frequency_below_which_heat_is_carried_cm-1": {"50%": 74, "90%": 276}, "percent_of_heat_by_frequency_cm-1": {"0 to 50": 26, "50 to 100": 42, "100 to 150": 12, "150 to 200": 5, "200 to 250": 4, "250 to 300": 2, "300 to 350": 1, "350 to 400": 2, "400 to 450": 2, "over 450": 4}, "percent_of_heat_by_branch": {"1": 24, "2": 25, "3": 18, "4": 5, "5": 5, "6": 1, "7 to 72": 22}, "modes_that_carry_the_most_heat": [{"branch": 3, "at": "q = (0, 0, 1/5)", "equivalent_wavevectors": 2, "frequency_cm-1": 49, "speed_km_per_s": 7.5, "lifetime_ps": 26, "percent_of_heat": 2.5}, {"branch": 3, "at": "q = (1/9, 0, 0)", "equivalent_wavevectors": 2, "frequency_cm-1": 52, "speed_km_per_s": 7.0, "lifetime_ps": 24, "percent_of_heat": 2.4}, {"branch": 2, "at": "q = (0, 1/7, 0)", "equivalent_wavevectors": 2, "frequency_cm-1": 33, "speed_km_per_s": 3.7, "lifetime_ps": 51, "percent_of_heat": 1.9}, {"branch": 1, "at": "q = (1/9, 0, 0)", "equivalent_wavevectors": 2, "frequency_cm-1": 25, "speed_km_per_s": 3.4, "lifetime_ps": 77, "percent_of_heat": 1.8}, {"branch": 1, "at": "q = (1/9, 1/7, 0)", "equivalent_wavevectors": 2, "frequency_cm-1": 39, "speed_km_per_s": 3.8, "lifetime_ps": 52, "percent_of_heat": 1.7}, {"branch": 2, "at": "q = (0, 0, 1/5)", "equivalent_wavevectors": 2, "frequency_cm-1": 28, "speed_km_per_s": 4.3, "lifetime_ps": 53, "percent_of_heat": 1.7}, {"branch": 2, "at": "q = (1/9, 0, 0)", "equivalent_wavevectors": 2, "frequency_cm-1": 31, "speed_km_per_s": 4.3, "lifetime_ps": 44, "percent_of_heat": 1.6}, {"branch": 1, "at": "q = (0, 0, 1/5)", "equivalent_wavevectors": 2, "frequency_cm-1": 23, "speed_km_per_s": 3.5, "lifetime_ps": 70, "percent_of_heat": 1.5}], "heat_capacity_weighted_anharmonic_linewidth_percent_of_frequency": 1.6, "cubic_forces_at_classical_thermal_displacements_percent_of_harmonic": 12, "four_phonon_percent_of_heat_carrying_phonons_scattering": 3, "tunnelling_percent_of_conductivity": 7}, "structure": {"cell": {"a": 5.144, "b": 5.322, "c": 10.43, "alpha": 89.94, "beta": 89.92, "gamma": 80.59}, "sites": [["Hf", "2i", 0.2236, 0.2091, 0.2291], ["Zr", "2i", 0.2233, 0.2091, 0.7292], ["Zr", "2i", 0.2245, 0.7098, 0.021], ["Zr", "2i", 0.224, 0.7095, 0.5214], ["O", "2i", 0.0488, 0.9766, 0.8782], ["O", "2i", 0.0497, 0.4786, 0.8709], ["O", "2i", 0.052, 0.9795, 0.3781], ["O", "2i", 0.0527, 0.4774, 0.3706], ["O", "2i", 0.4295, 0.3435, 0.583], ["O", "2i", 0.4305, 0.3447, 0.0842], ["O", "2i", 0.4308, 0.8467, 0.1667], ["O", "2i", 0.4322, 0.8427, 0.6669]], "relaxed_in": "r²SCAN", "starting_structure": "an ordered model of a disordered alloy, made by putting other elements into a structure from the Materials Project or the Crystallography Open Database and relaxing it with the learned potential PET-OMat"}, "ground_state": {"method": "r²SCAN", "program": "dft", "energy_above_hull_meV_per_atom": 0, "magnetic_order": "none"}, "notes_on_the_results": {"notes": ["The direction of the lowest principal value lies 24° from b.", "The conductivity would be 3% higher without four-phonon scattering, and unchanged in the relaxation-time approximation.", "Our own correction for the longest sound waves, which phono3py's mesh samples poorly, gives 13% of the conductivity.", "A separate calculation of its harmonic spectrum, by frozen waves, found no imaginary mode at its own wavevectors."]}, "run_times": {"this_property": ["Drawing of randomly displaced supercells: 3 s on 4 vCPUs (AMD EPYC).", "r²SCAN single point, 132 runs: from 10 s (120 atoms, 2 k-points) to 43 s (120 atoms, 2×2×2 k-mesh) on 16 vCPUs (AMD EPYC), summing to 43 min.", "r²SCAN single point, 14 runs (72 atoms): from 20 s (3 k-points) to 29 s (4 k-points) on 4 vCPUs (AMD EPYC), summing to 6.1 min.", "r²SCAN DFPT permittivity and Born charges with their ground state (24 atoms, 40 k-points, further k-points of its own for the field's response): 32 s on 16 vCPUs (AMD EPYC).", "phono3py and FourPhonon, phonon Boltzmann transport with three-phonon scattering and randomly sampled four-phonon processes, after a fit of force constants to given forces (24 atoms, 315 three-phonon q-points): 21 min on 16 vCPUs (Intel Xeon).", "Together these used 18 vCPU-hours."]}}